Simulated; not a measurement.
{"formula": "Ba6RhPd2Ag", "space_group": "R3", "property": "plasma frequency and Fermi velocity", "method": {"name": "r²SCAN", "program": "The DFT code and BoltzTraP2 26.3.1", "known_error": "In our tests on 28 metals, its plasma frequencies missed the measured ones by 13% in the median and were mostly too high, most of all in the magnets Fe and FeSn, at 1.7 and 2.6 times the measured."}, "notes": ["BoltzTraP2 interpolated the bands from 294 irreducible k-points. The sums over the Fermi surface are at 300 K, without spin–orbit coupling. The plasma frequency is Drude's, unscreened. All electrons are taken to have one mean free path λ, which isn't calculated. Correlations that make electrons heavier are left out.", "These are the figures of the magnetic order that is given, and can change much with that order.", "The remaining notes are on the crystal's structure and ground state.", "r²SCAN can give a metal moments that are too large, or that the real one lacks, and can choose the wrong order."], "caution": "The crystal's structure or ground state is in some doubt; see the notes after the results.", "values": {"plasma_frequency_eV": 1.83, "rms_fermi_velocity_1e5_m_per_s": 3.44, "resistivity_times_mean_free_path_1e-16_ohm_m2": 55.0, "lowest_plasma_frequency_eV": 1.65, "highest_plasma_frequency_eV": 2.15, "resistivity_times_mean_free_path_along_best_axis_1e-16_ohm_m2": 42.0, "resistivity_times_mean_free_path_along_worst_axis_1e-16_ohm_m2": 65.0, "spin_polarisation_of_current_percent": -9}, "structure": {"cell": {"a": 7.964, "c": 21.649}, "sites": [["Ba", "9b", 0.0016, 0.6534, 0], ["Ba", "9b", 0.007, 0.3659, 0.1749], ["Rh", "3a", 0, 0, 0.6019], ["Pd", "3a", 0, 0, 0.2341], ["Pd", "3a", 0, 0, 0.7471], ["Ag", "3a", 0, 0, 0.1003]], "relaxed_in": "r²SCAN", "starting_structure": "a calculated one from the Alexandria database"}, "ground_state": {"method": "r²SCAN", "program": "dft", "energy_above_hull_meV_per_atom": 47, "magnetic_order": "ferromagnetic", "kind_of_order_is_decided_in_this_method": false}, "notes_on_the_results": {"notes": ["The plasma frequency is 1.65 eV in the ab plane and 2.15 along c, with a root mean square of 1.83.", "The resistivity times λ is 65.0 × 10⁻¹⁶ Ω m² in the ab plane and 42.0 along c, with a harmonic mean of 55.0.", "The mean plasma frequency is 1.23 eV for the majority spin and 1.36 eV for the minority spin, which add in squares. In these sums the two spins have 0.13 and 0.30 states per eV and atom, with root-mean-square velocities of 4.17 and 3.06 × 10⁵ m/s. With one relaxation time, the current's spin polarisation is 9%, in favour of the minority spin.", "The remaining notes are on the crystal's structure and ground state.", "The magnetic order is undecided, since no order with opposed spins was tried."]}, "run_times": {"this_property": ["r²SCAN single point with band energies, 5 runs (10 atoms, 245 k-points, spin-polarised): from 76 s (bands at 40 k-points) to 3.1 min (bands at 294 k-points) on 16 vCPUs (AMD EPYC), summing to 10 min.", "BoltzTraP2, band interpolation and Boltzmann transport, 3 runs (10 atoms, 10 bands): from 2 s (112 irreducible k-points) to 4 s (294 irreducible k-points) on 4 vCPUs, summing to 9 s.", "Together these used 2.7 vCPU-hours."]}}